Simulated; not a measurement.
{"formula": "Ho3CuGeS7", "space_group": "P6_3", "property": "infrared spectrum", "method": {"name": "r²SCAN, from the harmonic vibrations at Γ and the Born charges", "program": "our DFT code", "known_error": "In our tests of r²SCAN on 200 measured infrared and Raman lines of 41 crystals, half of the frequencies were within 1.6% and nine in ten within 7%, soft ones worst, but no intensity was compared with a measurement; none of those tests used our PAW files with 4f in the core."}, "notes": ["By symmetry, the optical modes are 12E2, seen in Raman spectra alone; 11A + 11E1, seen in both Raman and infrared spectra; and 12B, seen in neither.", "Only a few kinds of bond are examined in naming a mode's motion, so it may also stretch others.", "The lines are at their harmonic, transverse frequencies. Stability away from Γ wasn't calculated. Intensities are areas, averaged over directions and for a mole of the formula as it's written. A relative one has the largest as 100, and is null where symmetry forbids the line. Brackets give the direction of the field that is absorbed. Only the main shares of the kinetic energy are given.", "The remaining notes are on the crystal's structure and ground state.", "Ho is calculated as trivalent, with its 4f electrons held in the core, so their moment and levels are left out. Its PAW file is pslibrary's, regenerated with an added f projector that was set by agreement with VASP.", "r²SCAN puts Cu's and Ag's filled d levels too high, so such a compound's gap is typically 0.6 to 1.1 eV too narrow, and can close."], "values": {"infrared_active_lines": 22, "strongest_line_cm-1": 241, "its_intensity_km_per_mol": 1576, "total_intensity_km_per_mol": 4364, "highest_polar_longitudinal_frequency_cm-1": 435, "lines": [{"frequency_cm-1": 45, "symmetry": "A (∥ c)", "relative_intensity": 0, "raman_active": true, "kinetic_energy": "Ho 86%"}, {"frequency_cm-1": 71, "symmetry": "A (∥ c)", "relative_intensity": 2, "raman_active": true, "kinetic_energy": "Cu 84%"}, {"frequency_cm-1": 73, "symmetry": "E2", "relative_intensity": null, "raman_active": true, "kinetic_energy": "Ho 87%"}, {"frequency_cm-1": 76, "symmetry": "E1 (⊥ c)", "relative_intensity": 0, "raman_active": true, "kinetic_energy": "Ho 92%"}, {"frequency_cm-1": 79, "symmetry": "B", "relative_intensity": null, "raman_active": false, "kinetic_energy": "Ho 90%"}, {"frequency_cm-1": 84, "symmetry": "B", "relative_intensity": null, "raman_active": false, "kinetic_energy": "Cu 86%"}, {"frequency_cm-1": 85, "symmetry": "E2", "relative_intensity": null, "raman_active": true, "kinetic_energy": "Ho 85%"}, {"frequency_cm-1": 86, "symmetry": "B", "relative_intensity": null, "raman_active": false, "kinetic_energy": "Ho 71%"}, {"frequency_cm-1": 97, "symmetry": "E2", "relative_intensity": null, "raman_active": true, "kinetic_energy": "Ho 89%"}, {"frequency_cm-1": 100, "symmetry": "E1 (⊥ c)", "relative_intensity": 3, "raman_active": true, "kinetic_energy": "Ho 78%"}, {"frequency_cm-1": 112, "symmetry": "E2", "relative_intensity": null, "raman_active": true, "kinetic_energy": "Cu 42%, S 31%, Ge 15%"}, {"frequency_cm-1": 114, "symmetry": "E1 (⊥ c)", "relative_intensity": 7, "raman_active": true, "kinetic_energy": "Ge 42%, S 30%, Ho 21%"}, {"frequency_cm-1": 124, "symmetry": "B", "relative_intensity": null, "raman_active": false, "kinetic_energy": "Ho 96%"}, {"frequency_cm-1": 125, "symmetry": "E1 (⊥ c)", "relative_intensity": 17, "raman_active": true, "kinetic_energy": "Cu 44%, Ho 31%, S 26%"}, {"frequency_cm-1": 128, "symmetry": "E2", "relative_intensity": null, "raman_active": true, "kinetic_energy": "Ge 39%, S 28%, Cu 22%"}, {"frequency_cm-1": 134, "symmetry": "A (∥ c)", "relative_intensity": 7, "raman_active": true, "kinetic_energy": "S 36%, Ge 34%, Ho 30%"}, {"frequency_cm-1": 142, "symmetry": "A (∥ c)", "relative_intensity": 3, "raman_active": true, "kinetic_energy": "Ho 82%"}, {"frequency_cm-1": 159, "symmetry": "B", "relative_intensity": null, "raman_active": false, "kinetic_energy": "Ge 42%, S 35%, Ho 22%"}, {"frequency_cm-1": 182, "symmetry": "A (∥ c)", "relative_intensity": 37, "raman_active": true, "kinetic_energy": "S 74%, Ho 20%"}, {"frequency_cm-1": 184, "symmetry": "E1 (⊥ c)", "relative_intensity": 7, "raman_active": true, "kinetic_energy": "S 88%"}, {"frequency_cm-1": 192, "symmetry": "E2", "relative_intensity": null, "raman_active": true, "kinetic_energy": "S 94%"}, {"frequency_cm-1": 200, "symmetry": "B", "relative_intensity": null, "raman_active": false, "kinetic_energy": "S 96%"}, {"frequency_cm-1": 209, "symmetry": "E1 (⊥ c)", "relative_intensity": 3, "raman_active": true, "kinetic_energy": "S 95%"}, {"frequency_cm-1": 213, "symmetry": "A (∥ c)", "relative_intensity": 1, "raman_active": true, "kinetic_energy": "S 89%"}, {"frequency_cm-1": 219, "symmetry": "E2", "relative_intensity": null, "raman_active": true, "kinetic_energy": "S 95%"}, {"frequency_cm-1": 223, "symmetry": "E1 (⊥ c)", "relative_intensity": 22, "raman_active": true, "kinetic_energy": "S 91%"}, {"frequency_cm-1": 229, "symmetry": "E2", "relative_intensity": null, "raman_active": true, "kinetic_energy": "S 96%"}, {"frequency_cm-1": 238, "symmetry": "A (∥ c)", "relative_intensity": 10, "raman_active": true, "kinetic_energy": "S 88%"}, {"frequency_cm-1": 241, "symmetry": "E1 (⊥ c)", "relative_intensity": 100, "raman_active": true, "kinetic_energy": "S 85%"}, {"frequency_cm-1": 244, "symmetry": "B", "relative_intensity": null, "raman_active": false, "kinetic_energy": "S 94%"}, {"frequency_cm-1": 254, "symmetry": "A (∥ c)", "relative_intensity": 10, "raman_active": true, "kinetic_energy": "S 85%"}, {"frequency_cm-1": 255, "symmetry": "E2", "relative_intensity": null, "raman_active": true, "kinetic_energy": "S 91%"}, {"frequency_cm-1": 257, "symmetry": "B", "relative_intensity": null, "raman_active": false, "kinetic_energy": "S 94%"}, {"frequency_cm-1": 283, "symmetry": "B", "relative_intensity": null, "raman_active": false, "kinetic_energy": "S 93%"}, {"frequency_cm-1": 283, "symmetry": "E2", "relative_intensity": null, "raman_active": true, "kinetic_energy": "S 94%"}, {"frequency_cm-1": 297, "symmetry": "E1 (⊥ c)", "relative_intensity": 3, "raman_active": true, "kinetic_energy": "S 98%"}, {"frequency_cm-1": 317, "symmetry": "B", "relative_intensity": null, "raman_active": false, "kinetic_energy": "S 100%", "motion": "stretches Cu–S"}, {"frequency_cm-1": 328, "symmetry": "A (∥ c)", "relative_intensity": 3, "raman_active": true, "kinetic_energy": "S 99%", "motion": "stretches Cu–S"}, {"frequency_cm-1": 336, "symmetry": "E2", "relative_intensity": null, "raman_active": true, "kinetic_energy": "S 75%, Cu 24%", "motion": "stretches Cu–S"}, {"frequency_cm-1": 339, "symmetry": "E1 (⊥ c)", "relative_intensity": 2, "raman_active": true, "kinetic_energy": "S 74%, Cu 25%", "motion": "stretches Cu–S"}, {"frequency_cm-1": 370, "symmetry": "A (∥ c)", "relative_intensity": 1, "raman_active": true, "kinetic_energy": "S 100%", "motion": "stretches Ge–S"}, {"frequency_cm-1": 371, "symmetry": "B", "relative_intensity": null, "raman_active": false, "kinetic_energy": "S 100%", "motion": "stretches Ge–S"}, {"frequency_cm-1": 388, "symmetry": "E1 (⊥ c)", "relative_intensity": 24, "raman_active": true, "kinetic_energy": "S 73%, Ge 27%", "motion": "stretches Ge–S"}, {"frequency_cm-1": 400, "symmetry": "E2", "relative_intensity": null, "raman_active": true, "kinetic_energy": "S 71%, Ge 28%", "motion": "stretches Ge–S"}, {"frequency_cm-1": 424, "symmetry": "B", "relative_intensity": null, "raman_active": false, "kinetic_energy": "S 71%, Ge 29%", "motion": "stretches Ge–S"}, {"frequency_cm-1": 425, "symmetry": "A (∥ c)", "relative_intensity": 14, "raman_active": true, "kinetic_energy": "S 73%, Ge 27%", "motion": "stretches Ge–S"}]}, "structure": {"cell": {"a": 9.761, "c": 5.861}, "sites": [["Ho", "6c", 0.1385, 0.3588, 0], ["Cu", "2a", 0, 0, 0.4235], ["Ge", "2b", "1/3", "2/3", 0.5808], ["S", "2b", "1/3", "2/3", 0.2062], ["S", "6c", 0.0971, 0.5751, 0.7412], ["S", "6c", 0.1042, 0.2598, 0.4477]], "relaxed_in": "r²SCAN", "starting_structure": "a calculated one from the Materials Project"}, "ground_state": {"method": "r²SCAN", "program": "our DFT code", "energy_above_hull_meV_per_atom": 0, "magnetic_order_without_4f_moments": "none"}, "notes_on_the_results": {"notes": ["The Born charges, as means over directions and each element's atoms, are 3.99 for Ho, 0.25 for Cu, 2.94 for Ge and −2.17 for S. A line's dipole needn't follow from the mean Born charges, since their principal values run from 3.27 to 4.89 for Ho and from −2.82 to −1.49 for S."]}, "run_times": {"this_property": ["Our DFT code, r²SCAN DFPT Γ-point phonons, permittivity and Born charges with their ground state (24 atoms, 45 k-points, 288-point k-mesh for the field's response in a reduced basis): 23 min on 16 vCPUs (AMD EPYC)."]}}